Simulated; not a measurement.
{"formula": "SrPtP2", "space_group": "Cmcm", "property": "orbital make-up of the electronic states", "method": {"name": "r²SCAN, with Löwdin's projections of the states", "program": "our DFT code", "known_error": "In our tests on 61 crystals, our DFT code and VASP agreed within 0.05 eV on a centre and 1 point on a share nine times in ten, but another choice of orbitals often changes a share by 10 to 60% of itself, and typically moves a centre by 0.1 eV, or by 0.3 for an early metal's d and 0.7 for a metal's p."}, "notes": ["Our DFT code projects the states on free atoms' orbitals, made orthogonal by Löwdin's method, and our own script averages over energy, so counts and shares are approximate.", "A shell's centre is the mean energy of the middle 80% of its filled states, over all its element's atoms, and its marks are the means around their 10% and 90% points. Its count includes its share of the bonds, so a formally empty shell has one too.", "Energies are from the Fermi level, and states are counted down to −12 eV, or −17 for P 3p. A shell may have gaps between its marks, so its centre is a mean and needn't be a level. Weight in a distant band can pull a mark far out, and the centre too.", "Densities of states are of both spins, and are converged to about 5%, except beside narrow peaks and in dips. Those at the Fermi level are averaged over about 0.1 eV, so beside a steep edge they take in its tail.", "The rest of the states lies in shells that aren't named, such as most elements' outer s, or in no orbital, as between the atoms. Most metals' empty p shells aren't projected on, so their neighbours' counts and shares take in part of that weight.", "The empty d shell of Sr is projected on for the shares, and not for the counts.", "The d shell of Sr is wide enough to take in part of the neighbours' states, so its weight at the Fermi level can be too high.", "These states are calculated without spin–orbit coupling, which would split Pt 5d."], "values": {"filled_shells": {"Pt 5d": {"electrons_per_atom": 8.9, "centre_eV": -4.31, "lower_mark_eV": -6.6, "upper_mark_eV": -2.7}, "P 3p": {"electrons_per_atom": 3.9, "centre_eV": -4.42, "lower_mark_eV": -8.1, "upper_mark_eV": -1.6}}, "states_at_the_fermi_level_per_eV_per_atom": 0.21, "mean_states_per_eV_per_atom_in_ranges_from_the_fermi_level": {"−1.5 to 0 eV": 0.15, "−0.3 to 0 eV": 0.13, "0 to 0.3 eV": 0.26, "0 to 1.5 eV": 0.4}, "shares_at_the_fermi_level_percent": {"P 3p": 35, "Sr 4d": 25, "Pt 5d": 6, "the rest": 34}, "states_at_the_fermi_level_per_eV_per_atom_of_its_element": {"Sr 4d": 0.2, "Pt 5d": 0.053, "P 3p": 0.15}}, "structure": {"cell": {"a": 3.849, "b": 11.883, "c": 7.279}, "sites": [["Sr", "4c", 0, 0.1683, 0.25], ["Pt", "4c", 0, 0.9027, 0.25], ["P", "8f", 0, 0.4127, 0.0529]], "relaxed_in": "r²SCAN", "starting_structure": "a calculated one from the Alexandria database"}, "ground_state": {"method": "r²SCAN", "program": "our DFT code", "energy_above_hull_meV_per_atom": 46, "magnetic_order": "none"}, "notes_on_the_results": {"notes": ["Within 1.5 eV of the Fermi level the density of states, per eV and atom and averaged over about 0.1 eV, is highest (0.51) at +1.20 eV. Within 1.5 eV of the Fermi level it is lowest (0.078) at −0.40 eV."]}, "run_times": {"this_property": ["Our DFT code, r²SCAN single point with density of states, 2 runs (8 atoms, 500 k-points, 2,916-point k-mesh for the density of states): 35 to 37 s each on 16 vCPUs (Intel Xeon).", "Of these, the runs added for the analysis of the shells (methods run: r²SCAN) used 9.9 vCPU-minutes.", "Of these, the runs added for the analysis of the Fermi level (methods run: r²SCAN) used 9.3 vCPU-minutes.", "A calculation may also rest on runs that weren't added for it."]}}